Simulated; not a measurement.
{"material": "amorphous Hf₀.₆Ti₀.₄O₁.₄₅N₀.₃₆ on monolayer MoS₂", "family": "amorphous insulators on monolayer channels", "design": {"channel": "MoS2", "host": "Hf", "guest": "Ti", "share": 0.4, "nitrogen": 0.2}, "what": "one cell of amorphous Hf₀.₆Ti₀.₄O₁.₄₅N₀.₃₆", "formula": "Hf22Ti15N14O53", "method": "Quenched from the melt with the learned potential PET-MAD, which also gave the vibrations, and relaxed with its cell in r²SCAN (our DFT code). The gap with vibrations is from one snapshot, so its difference from the gap at rest is noisy. A gap is at Γ. It passes over one filled level for every 20 anions, and up to as many empty ones that are spread over fewer than ten atoms. The optical permittivity is from r²SCAN in VASP.", "check_against_measurements": {"summary": "This method failed its check, against 20 barriers for holes by photoemission on MoS₂ and WS₂ of one or more layers. A change of insulator was 1.31 eV off (root mean square), where 0.5 was allowed and predicting no change gives 1.28. The values were 1.0 eV off, and the worst, one each of TiO₂ and ZnO, 2.5 eV. Three changes of channel on silica were 0.95 eV off, against 0.57. Six conduction edges by internal photoemission were from 0.4 eV too low to 1.4 eV too high. These figures are from before hydrogen was tethered to the anions in the melt. The channel's gap, which the barrier for electrons subtracts, is unchecked, as are the density, the permittivity and the bonds.", "properties": {}}, "caveats": ["By our own rule, a cell is partly crystallised if its cations' strongest Bragg peak is over half a perfect crystal's. Glassy ones have 0.15 to 0.4 of it, and some lie between.", "The hybrid's gaps of these glasses can miss those of real films by about 2 eV either way. Silica's is 9.9 eV against a measured 8.9 (Afanas'ev and Stesmans, 2000)."], "quench_ps": 14.1, "partly_crystallised": false, "density_g_cm3": 7.166, "optical_permittivity_zz": 5.07, "gap_ev": {"r2scan": 2.943, "hse06": 3.956, "dielectric_dependent_pbe0": 4.26, "dielectric_dependent_pbe0_with_vibrations": 4.227}, "cations": {"Hf": {"anions_around": 6.273, "median_bond_angstrom": 2.116}, "Ti": {"anions_around": 5.467, "median_bond_angstrom": 1.963}}, "largest_force_left_ev_angstrom": 0.039, "structure_from_learned_potential": {"lattice_angstrom": [[10.981, 0.0, 0.0], [0.0, 10.981, 0.0], [0.0, 0.0, 10.981]], "sites_fractional": [["O", 0.7315, 0.8501, 0.6701], ["Hf", 0.5822, 0.4608, 0.4336], ["Hf", 0.8616, 0.4165, 0.5918], ["Hf", 0.1839, 0.6864, 0.2251], ["O", 0.8483, 0.7895, 0.4513], ["O", 0.5377, 0.5341, 0.2583], ["O", 0.8348, 0.2267, 0.28], ["Hf", 0.6643, 0.6398, 0.1782], ["Hf", 0.6766, 0.3622, 0.9631], ["Ti", 0.3717, 0.9898, 0.6368], ["O", 0.5698, 0.298, 0.3255], ["N", 0.1579, 0.3927, 0.4734], ["Hf", 0.5606, 0.5323, 0.76], ["Ti", 0.1297, 0.5795, 0.7603], ["O", 0.3981, 0.0479, 0.2203], ["O", 0.3621, 0.6303, 0.1071], ["O", 0.6794, 0.6736, 0.8021], ["O", 0.6005, 0.853, 0.4685], ["Hf", 0.5066, 0.096, 0.9244], ["O", 0.5677, 0.5941, 0.5742], ["Ti", 0.2578, 0.184, 0.7846], ["Hf", 0.8379, 0.9994, 0.9049], ["O", 0.526, 0.811, 0.2432], ["O", 0.6081, 0.071, 0.295], ["N", 0.1353, 0.908, 0.9008], ["Ti", 0.9067, 0.477, 0.0777], ["O", 0.9398, 0.9712, 0.7385], ["Ti", 0.4933, 0.1849, 0.2141], ["O", 0.9698, 0.965, 0.2927], ["Hf", 0.5604, 0.8108, 0.8606], ["N", 0.7354, 0.4904, 0.0978], ["O", 0.285, 0.4881, 0.7746], ["Ti", 0.8794, 0.1082, 0.6554], ["N", 0.1941, 0.0679, 0.679], ["O", 0.6562, 0.9758, 0.9038], ["N", 0.4303, 0.9113, 0.9752], ["O", 0.2031, 0.612, 0.5988], ["Hf", 0.1157, 0.2161, 0.5405], ["O", 0.5035, 0.8995, 0.7034], ["O", 0.2642, 0.8429, 0.6761], ["N", 0.4214, 0.124, 0.7554], ["Ti", 0.9776, 0.3073, 0.8302], ["Ti", 0.9404, 0.9315, 0.4524], ["O", 0.8337, 0.5994, 0.6102], ["O", 0.8715, 0.3462, 0.9649], ["O", 0.0549, 0.7907, 0.1207], ["Hf", 0.4783, 0.9499, 0.3607], ["O", 0.9341, 0.4598, 0.4295], ["O", 0.6106, 0.2325, 0.8426], ["Hf", 0.2153, 0.7726, 0.5033], ["O", 0.4836, 0.3919, 0.6463], ["N", 0.7033, 0.3289, 0.53], ["Ti", 0.0729, 0.3962, 0.3328], ["N", 0.9931, 0.4751, 0.7521], ["O", 0.0738, 0.2193, 0.3557], ["O", 0.8169, 0.7443, 0.2134], ["O", 0.3506, 0.2833, 0.204], ["N", 0.9398, 0.5997, 0.9732], ["O", 0.4446, 0.6639, 0.8327], ["Hf", 0.859, 0.6093, 0.8072], ["N", 0.1286, 0.2642, 0.8856], ["O", 0.1453, 0.0994, 0.123], ["O", 0.5259, 0.4582, 0.9234], ["O", 0.9959, 0.0743, 0.5259], ["O", 0.7071, 0.104, 0.6825], ["Hf", 0.9046, 0.6341, 0.3584], ["Ti", 0.1153, 0.9186, 0.7286], ["Hf", 0.7103, 0.1868, 0.394], ["Ti", 0.9067, 0.8713, 0.1351], ["N", 0.184, 0.6374, 0.924], ["O", 0.3026, 0.709, 0.3569], ["Hf", 0.2484, 0.9734, 0.0327], ["Ti", 0.0533, 0.7488, 0.9461], ["O", 0.7336, 0.4485, 0.7891], ["Hf", 0.301, 0.4498, 0.5761], ["O", 0.7177, 0.5946, 0.3813], ["Hf", 0.7036, 0.7184, 0.5492], ["O", 0.8765, 0.1639, 0.829], ["O", 0.3241, 0.1425, 0.97], ["O", 0.3278, 0.9291, 0.4711], ["Hf", 0.2027, 0.27, 0.0585], ["O", 0.0641, 0.8639, 0.5524], ["O", 0.5684, 0.213, 0.0654], ["Hf", 0.373, 0.4653, 0.2174], ["N", 0.5098, 0.08, 0.533], ["O", 0.3035, 0.4234, 0.0339], ["O", 0.045, 0.3211, 0.1466], ["O", 0.8796, 0.8285, 0.9645], ["O", 0.0727, 0.7156, 0.3715], ["O", 0.0162, 0.7204, 0.7706], ["Ti", 0.6398, 0.9694, 0.5936], ["O", 0.9839, 0.5434, 0.2219], ["O", 0.3974, 0.4545, 0.4192], ["O", 0.276, 0.8411, 0.1555], ["Hf", 0.9783, 0.1434, 0.2053], ["Ti", 0.4378, 0.7908, 0.107], ["Hf", 0.56, 0.2224, 0.662], ["N", 0.9644, 0.2649, 0.6435], ["N", 0.8804, 0.0342, 0.0813], ["O", 0.2585, 0.2854, 0.6496], ["O", 0.5879, 0.7255, 0.0336], ["O", 0.7859, 0.0331, 0.4895], ["O", 0.2012, 0.5004, 0.2558], ["Ti", 0.3309, 0.556, 0.9275]]}, "structure_after_r2scan": {"lattice_angstrom": [[10.865, -0.217, -0.082], [-0.217, 11.024, 0.207], [-0.082, 0.207, 11.014]], "sites_fractional": [["O", 0.6969, 0.8311, 0.6738], ["Hf", 0.5853, 0.4562, 0.423], ["Hf", 0.8545, 0.4192, 0.5921], ["Hf", 0.198, 0.6923, 0.2362], ["O", 0.8398, 0.7985, 0.4358], ["O", 0.5409, 0.5252, 0.2433], ["O", 0.8188, 0.2107, 0.2777], ["Hf", 0.6729, 0.6401, 0.1705], ["Hf", 0.6748, 0.3446, 0.9891], ["Ti", 0.3636, 0.0017, 0.6388], ["O", 0.5618, 0.2937, 0.3214], ["N", 0.1559, 0.4037, 0.4775], ["Hf", 0.5735, 0.5224, 0.7595], ["Ti", 0.1415, 0.5878, 0.7552], ["O", 0.372, 0.0435, 0.2107], ["O", 0.3596, 0.6293, 0.1044], ["O", 0.6956, 0.6597, 0.8167], ["O", 0.5736, 0.8529, 0.4646], ["Hf", 0.5038, 0.0864, 0.9283], ["O", 0.5762, 0.5832, 0.5687], ["Ti", 0.2556, 0.1818, 0.7882], ["Hf", 0.8367, 1.0, 0.9117], ["O", 0.5439, 0.7978, 0.2272], ["O", 0.573, 0.0596, 0.3089], ["N", 0.1392, 0.9152, 0.9017], ["Ti", 0.913, 0.4797, 0.0786], ["O", 0.9301, 0.968, 0.7422], ["Ti", 0.4765, 0.1761, 0.2201], ["O", 0.9801, 0.9705, 0.2966], ["Hf", 0.5808, 0.8031, 0.8362], ["N", 0.7451, 0.4849, 0.1068], ["O", 0.2848, 0.4891, 0.7778], ["Ti", 0.8737, 0.108, 0.6604], ["N", 0.1883, 0.0731, 0.6779], ["O", 0.6552, 0.9666, 0.9068], ["N", 0.4245, 0.9094, 0.9729], ["O", 0.218, 0.6192, 0.5983], ["Hf", 0.1101, 0.2246, 0.5461], ["O", 0.4904, 0.9069, 0.7036], ["O", 0.2557, 0.8515, 0.6801], ["N", 0.4193, 0.1271, 0.7627], ["Ti", 0.9783, 0.3117, 0.8297], ["Ti", 0.9345, 0.94, 0.4536], ["O", 0.8446, 0.6123, 0.5883], ["O", 0.8672, 0.352, 0.9624], ["O", 0.0853, 0.8017, 0.119], ["Hf", 0.4407, 0.9066, 0.3306], ["O", 0.9259, 0.458, 0.4247], ["O", 0.6259, 0.2258, 0.8546], ["Hf", 0.2119, 0.7862, 0.5105], ["O", 0.4829, 0.3871, 0.6604], ["N", 0.6976, 0.3226, 0.5256], ["Ti", 0.0705, 0.4039, 0.3361], ["N", 0.0032, 0.4812, 0.7484], ["O", 0.0648, 0.23, 0.3604], ["O", 0.8322, 0.7417, 0.2079], ["O", 0.3373, 0.2781, 0.2095], ["N", 0.9425, 0.6062, 0.9674], ["O", 0.4577, 0.6567, 0.823], ["Hf", 0.8698, 0.6098, 0.7914], ["N", 0.1294, 0.2673, 0.8837], ["O", 0.134, 0.096, 0.1223], ["O", 0.5437, 0.4472, 0.925], ["O", 0.9844, 0.0829, 0.53], ["O", 0.7046, 0.0905, 0.6917], ["Hf", 0.9077, 0.6363, 0.3641], ["Ti", 0.1066, 0.9191, 0.737], ["Hf", 0.692, 0.1777, 0.3958], ["Ti", 0.9241, 0.8762, 0.1384], ["N", 0.1951, 0.6432, 0.9177], ["O", 0.3208, 0.7342, 0.3715], ["Hf", 0.2476, 0.9699, 0.05], ["Ti", 0.0591, 0.7443, 0.9482], ["O", 0.7468, 0.4489, 0.7519], ["Hf", 0.3067, 0.4546, 0.5783], ["O", 0.7144, 0.5985, 0.371], ["Hf", 0.6929, 0.7253, 0.5293], ["O", 0.8831, 0.1621, 0.8332], ["O", 0.321, 0.1385, 0.9748], ["O", 0.3219, 0.9428, 0.4718], ["Hf", 0.2005, 0.2641, 0.0577], ["O", 0.0552, 0.8686, 0.5481], ["O", 0.5628, 0.2039, 0.0749], ["Hf", 0.3712, 0.4593, 0.2128], ["N", 0.5107, 0.096, 0.5476], ["O", 0.3073, 0.4209, 0.0332], ["O", 0.0447, 0.3235, 0.1429], ["O", 0.8966, 0.8372, 0.9735], ["O", 0.082, 0.7163, 0.3753], ["O", 0.0252, 0.7296, 0.7687], ["Ti", 0.6187, 0.9734, 0.5869], ["O", 0.9878, 0.5489, 0.225], ["O", 0.4012, 0.4519, 0.4197], ["O", 0.3079, 0.8405, 0.1755], ["Hf", 0.972, 0.148, 0.2101], ["Ti", 0.4514, 0.7821, 0.0862], ["Hf", 0.5716, 0.2268, 0.673], ["N", 0.9594, 0.2708, 0.6465], ["N", 0.8747, 0.0319, 0.0891], ["O", 0.2562, 0.2911, 0.6532], ["O", 0.5979, 0.7233, 0.0201], ["O", 0.7721, 0.0291, 0.4918], ["O", 0.2084, 0.5093, 0.262], ["Ti", 0.3354, 0.5574, 0.9242]]}, "run_times": ["r²SCAN and HSE06 on the channel in our DFT code, 2 runs (3 to 12 atoms): 8 to 30 s each on 16 vCPUs (AMD EPYC, Intel Xeon).", "melt, quench and vibrations of the glass with PET-MAD, 6 runs (104 atoms): 2,170 to 2,314 s each on 4 vCPUs (AMD EPYC).", "r²SCAN relaxation of the glass in our DFT code, 6 runs (104 atoms): 270 to 651 s each on 16 vCPUs (AMD EPYC, Intel Xeon).", "levels of the glass in our DFT code, once with HSE06 and twice with dielectric-dependent PBE0, 6 runs (104 atoms): 491 to 787 s each on 16 vCPUs (AMD EPYC).", "melt and quench of the film with PET-MAD, 16 runs (124 atoms): 1,857 to 2,975 s each on 4 vCPUs (AMD EPYC).", "relaxation of the sheet on the film with PET-MAD and D3, 16 runs (160 atoms): 439 to 855 s each on 4 vCPUs (AMD EPYC).", "r²SCAN+rVV10 relaxation of the stack in our DFT code, 16 runs (160 atoms): 104 to 198 s each on 16 vCPUs (AMD EPYC, Intel Xeon)."]}